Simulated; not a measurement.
{"formula": "MnO", "space_group": "Fm-3m", "property": "lattice thermal conductivity", "of": {"temperature_K": 300}, "method": {"name": "the phonons' Boltzmann equation with three-phonon, four-phonon and isotope scattering but none by spins, and wave-like tunnelling between branches, on forces from r²SCAN+U", "program": "The DFT code, phono3py 4.13 and FourPhonon 1.3, with our own scripts for the force constants", "known_error": "In our test of r²SCAN near 300 K on 7 crystals with such strongly damped phonons, it was typically a factor of 1.4 from the measured value, and mostly too low. None of those was a metal or a magnet, or held hydrogen."}, "notes": ["The conductivity is a mean over directions, for the perfect lattice as it is at 0 K, whether or not that survives to this temperature.", "The force constants were fitted to the forces in 66 randomly displaced supercells, with Born charges found by perturbation theory with PBEsol+U, on the crystal as relaxed in that, with a U of 3.9 eV on Mn.", "The strongest bonds set the cubic forces' share, which says little of a loosely held atom.", "The carriers' medians are weighted by the heat that each mode carries, and that of the free path needn't be the product of the other two. These medians follow whichever modes still carry the heat, so more scattering can raise them.", "Branches are counted from the lowest at each wavevector.", "The phonons' mesh has 9,261 wavevectors, and a listed mode's share of the heat is that of all its equivalent wavevectors together. The modes nearest Γ also stand for the longer waves that the mesh misses, so their shares, and those of the lowest frequencies, depend on the mesh. The four-phonon rates are sampled at random, so the lifetime and share of a mode that is scattered mostly that way can be far off.", "Tunnelling between branches is in the conductivity, and is left out of the shares of the heat and of the medians.", "The grains' walls are taken to scatter every phonon.", "The heat capacity and the diffusivity too are the vibrations' alone.", "Wavevectors q are in the reciprocal axes of the conventional cell.", "The remaining notes are on the crystal's structure and ground state.", "In our tests on oxides of divalent Mn or Ni, the gap in r²SCAN with a U was mostly too narrow, by up to 1.8 eV.", "r²SCAN+U can choose the wrong magnetic order, or give one to a crystal that really has none."], "caution": "Some of these results are doubtful; see the notes after them.", "structure": {"cell": {"a": 4.442}, "sites": [["Mn", "4a", 0, 0, 0], ["O", "4b", 0.5, 0.5, 0.5]], "relaxed_in": "r²SCAN+U (U = 1.7 eV on Mn)", "starting_structure": "a measured one from the Crystallography Open Database"}, "values": {"conductivity_W_per_m_K": 14, "isotopically_pure_conductivity_W_per_m_K": 14, "conductivity_in_100_nm_grains_W_per_m_K": 8.2, "frequency_below_which_heat_is_carried_in_100_nm_grains_cm-1": {"50%": 137, "90%": 273}, "percent_of_heat_by_the_lowest_three_branches_in_100_nm_grains": 86, "lattice_thermal_diffusivity_mm2_per_s": 4.4, "isochoric_heat_capacity_MJ_per_m3_K": 3.26, "heat_carriers": {"median_free_path_nm": 60, "median_speed_km_per_s": 3.5, "median_lifetime_ps": 13, "percent_of_heat_capacity_that_carries_half_the_heat": 0.63}, "frequency_below_which_heat_is_carried_cm-1": {"50%": 75, "90%": 239}, "percent_of_heat_by_frequency_cm-1": {"0 to 50": 32, "50 to 100": 28, "100 to 150": 13, "150 to 200": 11, "200 to 250": 6, "250 to 300": 5, "over 300": 4}, "percent_of_heat_by_branch": {"1": 16, "2": 42, "3": 35, "4": 3, "5": 4, "6": 1}, "modes_that_carry_the_most_heat": [{"branch": 3, "at": "q = (1/21, 1/21, 1/21)", "equivalent_wavevectors": 8, "frequency_cm-1": 42, "speed_km_per_s": 6.8, "lifetime_ps": 120, "percent_of_heat": 11.2}, {"branch": 2, "at": "q = (2/21, 2/21, 0)", "equivalent_wavevectors": 12, "frequency_cm-1": 38, "speed_km_per_s": 3.8, "lifetime_ps": 160, "percent_of_heat": 5.3}, {"branch": 1, "at": "q = (2/21, 0, 0)", "equivalent_wavevectors": 6, "frequency_cm-1": 27, "speed_km_per_s": 3.7, "lifetime_ps": 240, "percent_of_heat": 4.9}, {"branch": 2, "at": "q = (2/21, 0, 0)", "equivalent_wavevectors": 6, "frequency_cm-1": 27, "speed_km_per_s": 3.7, "lifetime_ps": 240, "percent_of_heat": 4.9}, {"branch": 2, "at": "q = (4/21, 2/21, 0)", "equivalent_wavevectors": 24, "frequency_cm-1": 59, "speed_km_per_s": 3.5, "lifetime_ps": 81, "percent_of_heat": 4.1}, {"branch": 3, "at": "q = (2/21, 2/21, 0)", "equivalent_wavevectors": 12, "frequency_cm-1": 67, "speed_km_per_s": 6.4, "lifetime_ps": 25, "percent_of_heat": 2.5}, {"branch": 2, "at": "q = (1/7, 1/21, 1/21)", "equivalent_wavevectors": 24, "frequency_cm-1": 42, "speed_km_per_s": 3.4, "lifetime_ps": 44, "percent_of_heat": 2.3}, {"branch": 3, "at": "q = (1/7, 1/21, 1/21)", "equivalent_wavevectors": 24, "frequency_cm-1": 77, "speed_km_per_s": 6.4, "lifetime_ps": 12, "percent_of_heat": 2.2}], "heat_capacity_weighted_anharmonic_linewidth_percent_of_frequency": 4.2, "cubic_forces_at_classical_thermal_displacements_percent_of_harmonic": 18, "four_phonon_percent_of_heat_carrying_phonons_scattering": 18, "tunnelling_percent_of_conductivity": 2}, "measured": ["Measured: thermal conductivity 11.8 W/(m K) (manganosite, 298 K).", "Measured: thermal conductivity 11 W/(m K) (298 K)."], "ground_state": {"method": "r²SCAN+U", "program": "dft", "energy_above_hull_meV_per_atom": 0, "magnetic_order": "antiferromagnetic"}, "notes_on_the_results": {"notes": ["The forces are those of the antiferromagnetic state that was calculated, at 0 K. Its spins then have less symmetry than the crystal, so the fit averages the force constants over their domains, and misses the harmonic forces by 7.5%. Heat that the spins carry is left out, and so is their scattering of phonons. That scattering would lower the lattice's part, above all where the spins are disordered. In our test at 300 K, MnF₂, MnO and MnTe, and NiO and Fe₂O₃ with a U, came out at 0.7 to 1.4 times their measured conductivities, but Cr₂O₃ at 3.4 times.", "The conductivity would be 25% higher without four-phonon scattering, and 1% lower in the relaxation-time approximation.", "Our own correction for the longest sound waves, which phono3py's mesh samples poorly, gives 11% of the conductivity.", "Tunnelling isn't calculated again for the mean values without four-phonon scattering, with one isotope of each element and in grains, but is held at 0.31 W/(m K).", "By the fitted force constants, the lowest optical mode at Γ is 257 cm⁻¹, with 77% of its kinetic energy on O and 23% on Mn; and the lowest mode of the waves that double the cell, at L, is 133 cm⁻¹, moving the atoms mostly across the wavevector, with 100% of its kinetic energy on Mn.", "At 300 K its phonons are strongly damped. Heat then also shifts their frequencies, which is left out, and can change the value by a third or more.", "A separate calculation of its harmonic spectrum, by frozen waves, found no imaginary mode at its own wavevectors.", "The remaining notes are on the crystal's structure and ground state.", "The lowest calculated mixture of competing phases rests on the fitted energy of Mn, with which that metal's compounds are usually off by 0.1 eV for each of its atoms, and seldom by over 0.3. Alloys and other metal-rich compounds of Mn are left out in r²SCAN+U, and one of them might lower the mixture.", "In its magnetic order, a distortion strains the crystal by up to 1.4%, which is averaged out in the structure that is given."]}, "run_times": {"this_property": ["Drawing of randomly displaced supercells: 1 s on 4 vCPUs (AMD EPYC).", "r²SCAN+U single point, 8 runs (spin-polarised): from 9 s (32 atoms, 16 k-points) to 64 s (32 atoms, 18 k-points) on 16 vCPUs (Intel Xeon), summing to 3.9 min.", "r²SCAN+U single point, 62 runs (spin-polarised): from 19 s (16 atoms, 12 k-points) to 81 s (32 atoms, 12 k-points) on 4 vCPUs (Intel Xeon), summing to 46 min.", "PBEsol+U single point, 2 runs (4 atoms, spin-polarised): 7 s (196 k-points) and 9 s (864 k-points) on 4 vCPUs (Intel Xeon).", "PBEsol+U relaxation (4 atoms, 196 k-points, spin-polarised, 5 steps): 15 s on 4 vCPUs (Intel Xeon).", "PBEsol+U single point with band energies, 2 runs (4 atoms, 864 k-points, spin-polarised): 11 s (bands at 18 k-points) and 14 s (bands at 150 k-points) on 4 vCPUs (Intel Xeon).", "PBEsol+U DFPT permittivity and Born charges with their ground state (4 atoms, 432 k-points, 576-point k-mesh for the field's response in a reduced basis, 2,048-point k-mesh for the sum of the electric susceptibility, spin-polarised): 4.4 min on 4 vCPUs (Intel Xeon).", "phono3py and FourPhonon, phonon Boltzmann transport with three-phonon scattering and randomly sampled four-phonon processes, after a fit of force constants to given forces (2 atoms, 9,261 three-phonon q-points): 1.9 min on 16 vCPUs (Intel Xeon).", "Together these used 5.0 vCPU-hours."]}}